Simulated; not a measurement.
{"formula": "MgVP2O7", "space_group": "P-1", "property": "relaxed structure and formation energy", "method": {"name": "r²SCAN+U (U = 1 eV on V)", "program": "dft", "known_error": "On oxides and halides with a U in our tests, it missed measured formation enthalpies by 0.03 eV per atom and volumes by 1% on average. Its competing phases and elements may have used any of our builds. Put on one zero, their energies agreed within 0.13 meV per atom in nine of ten, but about one magnetic run in fifty ended in another state."}, "notes": ["A learned potential took the relaxation's first steps, and DFT finished it. No distortion of lower symmetry was looked for, except any that an order of spins or orbitals brings, so the crystal may be unstable against one.", "The hull is built from a list of measured and predicted phases of these elements, in the same method. Most of those were relaxed by a learned potential and then loosely by DFT, which in a few left the potential's cell as it was.", "The energies of the metals with a U, and of O₂, F₂ and Cl₂, each have a shift that is fitted to measured formation enthalpies.", "A label such as P1 counts that element's sites, in the structure's order.", "The formation energy is relative to hcp Mg, V's fitted energy, black P (measured enthalpies usually start from red P or else from white P, which lies higher) and O₂'s fitted energy.", "The relaxed crystal is itself among the listed phases, one from the Materials Project.", "In our tests on oxides, the gap in r²SCAN with a U missed measured ones by 0.5 eV on average, and was about as often too wide as too narrow.", "r²SCAN+U can choose the wrong magnetic order, or give one to a crystal that really has none."], "values": {"formation_energy_eV_per_atom": -2.659, "energy_above_hull_meV_per_atom": 18, "band_gap_eV": 3.31, "gap_is_direct": false, "least_direct_gap_eV": 3.32, "density_g_per_cm3": 3.44, "volume_Å3_per_atom": 10.93, "magnetic_order": "antiferromagnetic", "kind_of_order_is_decided_in_this_method": true, "net_moment_μB_per_formula_unit": 0.0, "dimensions_of_bonding": 3, "is_polar": false, "nearest_neighbours_Å": {"P–O": 1.52, "Mg–O": 2.06, "V–O": 2.1}, "neighbours": {"Mg": "6 O at 2.06 to 2.20 Å", "V": "6 O at 2.10 to 2.27 Å", "P1 and P2": "4 O at 1.52 to 1.57 Å", "O1": "1 P at 1.52 Å and 2 Mg at 2.08 and 2.20 Å", "O2, O4, O5 and O6": "1 P at 1.52 to 1.53 Å, 1 Mg at 2.06 to 2.18 Å and 1 V at 2.10 to 2.27 Å", "O3": "1 P at 1.52 Å and 2 V at 2.15 and 2.25 Å", "O7": "2 P at 1.57 Å (172° apart)"}, "shortest_distances_of_other_pairs_Å": {"Mg–V": 3.15, "Mg–Mg": 3.36, "V–V": 3.49}, "lowest_mixture_of_other_formulas": [{"formula": "Mg3V4(PO4)6", "space_group": "P-1", "share_of_atoms": 0.673, "formation_energy_eV_per_atom": -2.71, "structure_is_from": "the Materials Project"}, {"formula": "Mg2P2O7", "space_group": "P2_1/c", "share_of_atoms": 0.2, "formation_energy_eV_per_atom": -2.866, "structure_is_from": "the Materials Project"}, {"formula": "VPO4", "space_group": "Cmcm", "share_of_atoms": 0.109, "formation_energy_eV_per_atom": -2.574, "structure_is_from": "the Materials Project"}, {"formula": "P", "share_of_atoms": 0.018}], "energy_above_that_mixture_meV_per_atom": 18}, "structure": {"cell": {"a": 5.315, "b": 6.507, "c": 7.395, "alpha": 80.3, "beta": 84.06, "gamma": 72.8}, "sites": [["Mg", "2i", 0.1858, 0.3473, 0.3465], ["V", "2i", 0.1888, 0.8404, 0.8396], ["P", "2i", 0.28, 0.3152, 0.9084], ["P", "2i", 0.2808, 0.8129, 0.4033], ["O", "2i", 0.1176, 0.652, 0.427], ["O", "2i", 0.1222, 0.5408, 0.8247], ["O", "2i", 0.1219, 0.151, 0.929], ["O", "2i", 0.1287, 0.0472, 0.3371], ["O", "2i", 0.409, 0.3122, 0.0835], ["O", "2i", 0.4341, 0.7919, 0.5721], ["O", "2i", 0.4852, 0.7536, 0.237]], "relaxed_in": "r²SCAN+U (U = 1 eV on V)", "before_relaxation": {"source": "a calculated one from the Alexandria database", "space_group": "P-1", "cell": {"a": 5.387, "b": 6.589, "c": 7.485, "alpha": 80.21, "beta": 83.96, "gamma": 72.65}, "sites": [["Mg", "2i", 0.185, 0.3469, 0.3465], ["V", "2i", 0.189, 0.8402, 0.8396], ["P", "2i", 0.2809, 0.3146, 0.9081], ["P", "2i", 0.2822, 0.8118, 0.403], ["O", "2i", 0.1197, 0.6516, 0.4273], ["O", "2i", 0.1226, 0.5393, 0.8247], ["O", "2i", 0.1248, 0.1505, 0.9281], ["O", "2i", 0.1303, 0.0457, 0.3379], ["O", "2i", 0.4081, 0.3116, 0.083], ["O", "2i", 0.4361, 0.7903, 0.5706], ["O", "2i", 0.4836, 0.7529, 0.236]]}}, "notes_on_the_results": {"notes": ["Through its 6 O, Mg shares edges with 1 Mg and 2 V, and corners with 6 P. Through its 6 O, V shares edges with 2 Mg and 1 V, and corners with 6 P. Through its 4 O, P1 shares corners with 2 Mg, 4 V and 1 P (P–O–P 172°). Through its 4 O, P2 shares corners with 4 Mg, 2 V and 1 P (P–O–P 172°).", "Another structure of this formula, one from the Materials Project in space group P2_1/c, lies 9 meV per atom below the crystal. That structure has a formation energy of −2.667 eV per atom and 11.2 Å³ per atom, and is listed with 44 atoms in its primitive cell. On its own mesh of k-points, that structure's gap is 3.2 eV in r²SCAN+U (a full calculation may find another magnetic order, and a gap that differs by about 1 eV).", "Occupations of the d shells' natural orbitals, out of 1 for each spin, with U = 1 eV on V: V, majority 0.99 × 3, 0.13, 0.11 and minority 0.11, 0.09, 0.03 × 3.", "The band gap is indirect, from the zone-boundary point k = (0, 0, 0.5) to Γ. The least direct gap lies at Γ. Here k is in the reciprocal axes of the conventional cell."]}, "run_times": {"relaxation_and_ground_state": ["The learned potential PET-OMat, first guess at the structure, which DFT may not use (22 atoms): 12 s on 4 vCPUs (Intel Xeon).", "r²SCAN+U single point, 22 runs (spin-polarised): from 5 s (44 atoms, 16 k-points, light settings) to 47 s (22 atoms, 168 k-points) on 16 vCPUs, summing to 3.9 min.", "r²SCAN+U single point, 3 runs (22 atoms, 24 k-points, light settings): from 8 s to 12 s (spin-polarised) on 4 vCPUs (AMD EPYC), summing to 29 s.", "r²SCAN+U relaxation (22 atoms, 48 k-points, spin-polarised, 6 steps): 17 s on 16 vCPUs (Intel Xeon).", "r²SCAN+U single point with band energies, 2 runs (22 atoms, 168 k-points, spin-polarised): 43 s (bands at 30 k-points) and 49 s (bands at 154 k-points) on 16 vCPUs.", "Together these used 94 vCPU-minutes."]}}